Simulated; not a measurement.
{"formula": "Ag2GaAlO4", "space_group": "P-3m1", "property": "core-level binding energy in X-ray photoemission", "of": {"line": "Ga 2p3/2"}, "method": {"name": "HSE06 without the valence electrons' spin–orbit coupling, with a core electron taken out of one atom in a supercell of 72 atoms, and the valence electrons relaxed (ΔSCF)", "program": "dft", "known_error": "In our tests without moments, this calculation in HSE06 put 15 measured lines of elements past Ti too low by 0.4 to 2.8 eV, so only differences between one element's crystals should be set against measurements."}, "notes": ["The hole leaves the supercell charged. The DFT code adds 0.37 eV for its periodic images, with the electrons' permittivity of 5.1 to 5.6 that it gives in r²SCAN.", "Counted from the valence band's top, an energy tells as much of that top as of the atom's charge, and a spectrum that is counted from the Fermi level would lie higher.", "The energies are the calculation's own, with no measured line to set their scale. In the supercell, the DFT code's search for a lower state of the electrons was off. Satellites, vibrations and surfaces are left out.", "The remaining notes are on the crystal's structure and ground state.", "r²SCAN puts Cu's and Ag's filled d levels too high, so such a compound's gap is typically 0.8 to 1.5 eV too narrow, and can close."], "values": {"binding_energy_from_the_valence_band_top_eV": 1112.53, "counted_from": "the valence band's top"}, "structure": {"cell": {"a": 2.931, "c": 12.349}, "sites": [["Ag", "2d", "1/3", "2/3", 0.253], ["Ga", "1a", 0, 0, 0], ["Al", "1b", 0, 0, 0.5], ["O", "2d", "1/3", "2/3", 0.0827], ["O", "2d", "1/3", "2/3", 0.4238]], "relaxed_in": "r²SCAN", "starting_structure": "a calculated one from the Open Quantum Materials Database"}, "ground_state": {"method": "r²SCAN", "program": "dft", "energy_above_hull_meV_per_atom": 8, "magnetic_order": "none"}, "notes_on_the_results": {"notes": ["The same calculation in plain r²SCAN gives 1118.63 eV. Part of that difference is the core's own, and alike in all of the element's crystals."]}, "run_times": {"this_property": ["HSE06 single point (8 atoms, 162 k-points): 9 s on 16 vCPUs (AMD EPYC).", "r²SCAN DFPT permittivity and Born charges with their ground state (8 atoms, 225 k-points, 225-point k-mesh for the density and further k-points of its own for the field's response): 5 s on 16 vCPUs (AMD EPYC).", "pydefect, image-charge correction: 2 s on 4 vCPUs (Intel Xeon).", "HSE06 ΔSCF core-level binding energy from a ground state and a spin-polarised core-hole run (72 atoms, 18 k-points): 17 min on 32 vCPUs (Intel Xeon).", "r²SCAN single point (8 atoms, 162 k-points): 6 s on 4 vCPUs (AMD EPYC).", "r²SCAN ΔSCF core-level binding energy from a ground state and a spin-polarised core-hole run (72 atoms, 18 k-points): 37 s on 16 vCPUs (AMD EPYC).", "Together these used 9.4 vCPU-hours."]}}